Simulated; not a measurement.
{"formula": "Tb2AlGe3", "space_group": "Pnma", "property": "electric field gradients and quadrupole couplings", "method": {"name": "r²SCAN", "program": "our DFT code", "known_error": "In our tests on 74 crystals, 83 quadrupole couplings of various elements lay typically 10% from the measured ones, and within 25% four times in five, though small ones can be far off."}, "notes": ["The gradients are for atoms at rest. Vzz is the tensor's principal value of largest size. A coupling is the size of eQVzz/h, for the isotope's tabulated quadrupole moment Q (Stone, IAEA, INDC(NDS)-0833, 2021). A site's number counts its element's sites in the structure's order.", "In our tests on five metals of lanthanides with 4f in the core, each relaxed in both codes, our DFT code's and VASP's gradients at atoms other than the lanthanide and Pt differed by up to a quarter, and small ones and their asymmetries by more.", "Any hyperfine field from the 4f moments of Tb is left out.", "The remaining notes are on the crystal's structure and ground state.", "Tb is calculated as trivalent, with its 4f electrons held in the core, so their moment and levels are left out. Its PAW file is pslibrary's, regenerated with an added f projector that was set by agreement with VASP."], "caution": "Some of these results are doubtful; see the notes after them.", "structure": {"cell": {"a": 6.791, "b": 4.216, "c": 17.714}, "sites": [["Tb", "4c", 0.1763, 0.25, 0.2032], ["Tb", "4c", 0.168, 0.25, 0.4138], ["Al", "4c", 0.4488, 0.25, 0.5624], ["Ge", "4c", 0.025, 0.25, 0.6774], ["Ge", "4c", 0.1371, 0.25, 0.8133], ["Ge", "4c", 0.2475, 0.25, 0.0336]], "relaxed_in": "r²SCAN", "starting_structure": "a calculated one from the Materials Project"}, "values": {"sites": {"Tb1": {"Vzz_1e21_V_per_m2": null}, "Tb2": {"Vzz_1e21_V_per_m2": null}, "Al": {"Vzz_1e21_V_per_m2": 0.98, "asymmetry": 0.06, "Vzz_axis": "at 60° to its shortest bond (to Ge)", "isotope": "27Al", "quadrupole_coupling_size_MHz": 3.48, "highest_NQR_line_MHz": 1.04}, "Ge1": {"Vzz_1e21_V_per_m2": -13.1, "asymmetry": 0.44, "isotope": "73Ge", "quadrupole_coupling_size_MHz": 62.0, "highest_NQR_line_MHz": 10.2}, "Ge2": {"Vzz_1e21_V_per_m2": -10.6, "asymmetry": 0.18, "isotope": "73Ge", "quadrupole_coupling_size_MHz": 50.4, "highest_NQR_line_MHz": 8.38}, "Ge3": {"Vzz_1e21_V_per_m2": -1.76, "asymmetry": 0.39, "isotope": "73Ge", "quadrupole_coupling_size_MHz": 8.35, "highest_NQR_line_MHz": 1.37}}}, "ground_state": {"method": "r²SCAN", "program": "our DFT code", "energy_above_hull_meV_per_atom": 3, "magnetic_order_without_4f_moments": "none"}, "notes_on_the_results": {"notes": ["In 10²¹ V/m², Vzz comes out as +3.49 (asymmetry 0.73) at Tb1 and +3.96 (asymmetry 0.90) at Tb2. That isn't given as a value, since the 4f electrons are frozen as a round shell, which leaves out their own gradient.", "Among the atoms of Al, Vzz lies along 2 different directions.", "By Löwdin's projections, Al's p orbital along the axis of Vzz holds 0.64 electrons, and the two across it 0.69 each on average. These counts move charge from anions to cations, so they compare only between sites with like neighbours, and to about 0.03 electron. In our tests an imbalance of under 0.2 electron followed the gradient poorly.", "At Ge1, Ge2 and Ge3, a coarser mesh of k-points may change the gradient by up to a quarter, or by 0.04 × 10²¹ V/m² where it is small.", "Where the asymmetry is near 1, Vzz's sign and axis say little."]}, "run_times": {"this_property": ["Our DFT code, r²SCAN single point with electric field gradients, 2 runs (24 atoms): 27 s (180 k-points) and 42 s (384 k-points) on 16 vCPUs (AMD EPYC).", "Our DFT code, r²SCAN single point (24 atoms, 180 k-points): 38 s on 16 vCPUs (AMD EPYC).", "Together these used 29 vCPU-minutes."]}}